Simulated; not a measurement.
{"formula": "RbPb2Br5", "space_group": "I4/mcm", "property": "an insulator's gap by GW with its levels iterated, and r²SCAN's screening held", "method": {"name": "evGW₀, starting from the crystal as relaxed in r²SCAN+rVV10", "program": "VASP 6.6.1; our DFT code", "as_run": ["evGW₀, by VASP on top of our DFT code's G₀W₀, on the structure that r²SCAN+rVV10 relaxed in our DFT code, without spin–orbit coupling or phonons. The levels in G are iterated, while the orbitals and the screening stay r²SCAN's."], "by_quantity": ["band gap, least direct gap: evGW₀"], "in_general": "The quasiparticle levels are put back into the Green's function until they reproduce themselves, while the orbitals and the screening stay r²SCAN's. That suits s and p semiconductors, and fails where r²SCAN's bands are poor. Spin–orbit coupling and phonons are left out. On nine simple solids it missed measured gaps, with phonons' effect removed, by 0.1 eV on average and 0.4 at worst. Our DFT code calculates the first step and VASP the further cycles. Our own scripts extrapolate the first step in plane waves and k-points, add the cycles' change, and interpolate onto denser bands."}, "notes": ["evGW₀, by VASP on top of our DFT code's G₀W₀, on the structure that r²SCAN+rVV10 relaxed in our DFT code, without spin–orbit coupling or phonons. The levels in G are iterated, while the orbitals and the screening stay r²SCAN's."], "structure": {"cell": {"a": 8.394, "c": 14.41}, "sites": [["Rb", "4a", 0, 0, 0.25], ["Pb", "8h", 0.1633, 0.6633, 0], ["Br", "4c", 0, 0, 0], ["Br", "16l", 0.1549, 0.6549, 0.3629]], "relaxed_in": "r²SCAN+rVV10", "starting_structure": "a measured one from the Crystallography Open Database"}, "values": {"band_gap_by_evGW₀_in_eV": 4.88, "least_direct_gap_by_evGW₀_in_eV": 5.02}, "notes_on_the_results": {"notes": ["Band gap by evGW₀: 4.88 eV, indirect, from a point near k = (0.56, 0, 0.03) to the zone-boundary point k = (0, 0, 1). The least direct gap is 5.02 eV, at the zone-boundary point k = (0, 0, 1). Here k is in the reciprocal axes of the conventional cell.", "Between the two edge states r²SCAN gives a gap of 3.38 eV, one step of GW from it gives 4.73 and evGW₀ gives 4.88.", "One step keeps only the share Z of the correction, 0.78 at the top and 0.82 at the bottom, and iterating the levels restores part of the rest.", "Convergence: the first step is our DFT code's, extrapolated in its k-mesh and basis, with a remainder that is fitted to higher cutoffs in small cells. What the cycles add to it is VASP's, on 4 k-points with the screening cut off at 100 eV. The numerical error is about ±0.10 eV, its largest part from the first step's extrapolations.", "Spin–orbit coupling narrows r²SCAN's gap by 0.61 eV, which isn't included."], "on_the_method": {"caveats": ["The numerical error is about ±0.10 eV, its largest part from the first step's extrapolations."], "uncertainty_of_the_calculation": {"band gap": "0.1 eV"}}}, "run_times": {"this_calculation": ["Our DFT code, G₀W₀@r²SCAN quasiparticle energies with their ground state, 3 runs (16 atoms): from 15 s (1 k-point, 1,225 bands, 100 eV screening cutoff) to 81 s (2×2×2 k-mesh, 1,225 bands, 100 eV screening cutoff) on 4 vCPUs, summing to 2.1 min.", "Our DFT code, G₀W₀@r²SCAN quasiparticle energies with their ground state, 2 runs (16 atoms): 28 s (1 k-point, 2,581 bands, 165 eV screening cutoff) and 93 s (16 k-points, 1,225 bands, 100 eV screening cutoff) on 16 vCPUs (Intel Xeon).", "Our DFT code, G₀W₀@r²SCAN quasiparticle energies with their ground state (16 atoms, 1 k-point, 4,970 bands, 260 eV screening cutoff): 60 s on 60 vCPUs (AMD EPYC).", "Our DFT code, r²SCAN+rVV10 single point with band energies (16 atoms, 16 k-points, bands at 2 k-points): 9 s on 4 vCPUs (Intel Xeon).", "Our DFT code, r²SCAN single point, 2 runs (16 atoms): 7 s (16 k-points) and 13 s (75 k-points) on 4 vCPUs (AMD EPYC).", "Our DFT code, r²SCAN single point with band energies, 2 runs (16 atoms, 16 k-points): 7 s (bands at 31 k-points) and 9 s (bands at 38 k-points) on 16 vCPUs (AMD EPYC).", "Our DFT code, r²SCAN single point with band energies, 2 runs (16 atoms, 16 k-points): 7 s (bands at 2 k-points) and 17 s (bands at 26 k-points) on 4 vCPUs.", "Our DFT code, r²SCAN+SOC single point with band energies (16 atoms, 16 k-points, with a search for the band edges over many further k-points): 23 s on 16 vCPUs (AMD EPYC)."]}}